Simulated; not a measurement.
{"formula": "Hf3ZrS8", "space_group": "R-3m", "property": "Seebeck coefficient against doping and temperature", "of": {"carriers": "holes"}, "method": {"name": "Boltzmann equation at a constant relaxation time, on HSE06's bands with spin–orbit coupling, as our own script fitted them to its levels and r²SCAN's", "program": "The DFT code and BoltzTraP2 26.3.1", "known_error": "In our only tests with gaps over 1 eV in r²SCAN, on three oxides and TiCoSb, whose gaps reach 2.2 eV, it fell short of all 14 measured coefficients, typically by a third."}, "notes": ["BoltzTraP2 interpolated the bands from 226 k-points that symmetry leaves distinct, and misses further points near the edges by about 2 meV.", "Each mass is that of one parabolic band with as many holes and the same conductivity or Seebeck coefficient.", "The values without an axis are for grains of all orientations side by side.", "While one sign of carrier conducts, the coefficient depends on how the relaxation time changes with energy, and not on its length. The second set of values has scattering in proportion to the density of states, which in doped crystals missed measurements by more, nearly always falling short, and sometimes had the wrong sign.", "The highest power factor is sought among the dopings of 10¹⁷ to 10²¹ per cm³ that give the coefficient the carriers' own sign, and leave the Fermi level within 0.5 eV of the gap.", "Doping only moves the Fermi level in the static crystal's bands, which is crude at 10²¹ per cm³. Phonon drag and polarons are left out, and whether the crystal can be so doped or so heated isn't calculated.", "The remaining notes are on the crystal's structure and ground state.", "The gap in r²SCAN+rVV10 is typically 20 to 30% too narrow, by our tests."], "caution": "Some of these results are doubtful; see the notes after them.", "values": {"net_doping_per_cm3": [1e+18, 1e+19, 1e+20, 1e+21], "seebeck_coefficient_microvolt_per_K": {"300 K": [615, 416, 218, 55], "600 K": [681, 483, 286, 105], "900 K": [725, 527, 329, 142]}, "seebeck_coefficient_with_scattering_by_density_of_states_microvolt_per_K": {"300 K": [608, 409, 211, 37], "600 K": [661, 463, 264, 77], "900 K": [696, 498, 299, 109]}, "seebeck_coefficient_by_axis_microvolt_per_K": {"a": {"300 K": [650, 452, 252, 72], "600 K": [717, 518, 319, 128], "900 K": [757, 559, 360, 164]}, "c": {"300 K": [597, 398, 199, 35], "600 K": [653, 455, 256, 73], "900 K": [690, 491, 294, 106]}}, "conductivity_over_relaxation_time_1e18_per_ohm_m_s": {"300 K": [0.031, 0.31, 3.1, 31], "600 K": [0.031, 0.31, 3.1, 31], "900 K": [0.031, 0.31, 3.1, 30]}, "conductivity_over_relaxation_time_by_axis_1e18_per_ohm_m_s": {"a": {"300 K": [0.016, 0.16, 1.7, 26], "600 K": [0.021, 0.21, 2.2, 27], "900 K": [0.024, 0.24, 2.5, 28]}, "c": {"300 K": [0.062, 0.62, 6.0, 41], "600 K": [0.052, 0.52, 5.0, 38], "900 K": [0.044, 0.44, 4.3, 34]}}, "undoped_seebeck_coefficient_microvolt_per_K": {"900 K": -229}, "undoped_seebeck_coefficient_with_scattering_by_density_of_states_microvolt_per_K": {"900 K": -468}, "undoped_seebeck_coefficient_by_axis_microvolt_per_K": {"a": {"900 K": -445}, "c": {"900 K": 267}}, "undoped_conductivity_over_relaxation_time_1e18_per_ohm_m_s": {"900 K": 0.00048}, "undoped_conductivity_over_relaxation_time_by_axis_1e18_per_ohm_m_s": {"a": {"900 K": 0.0005}, "c": {"900 K": 0.00044}}, "undoped_carriers_of_each_sign_per_cm3": {"900 K": 6100000000000000.0}, "fermi_level_below_the_valence_band_top_eV": {"300 K": [-0.13, -0.07, 0.0, 0.15], "600 K": [-0.3, -0.18, -0.06, 0.14], "900 K": [-0.49, -0.31, -0.12, 0.12]}, "conductivity_mass_in_electron_masses": {"300 K": [0.9, 0.9, 0.9, 0.9], "600 K": [0.9, 0.9, 0.9, 0.92], "900 K": [0.92, 0.92, 0.92, 0.94]}, "seebeck_mass_in_electron_masses": {"300 K": [2.6, 2.5, 2.4, 1.9], "600 K": [2.1, 2.1, 2.1, 1.9], "900 K": [2.0, 2.0, 2.0, 1.9]}, "highest_power_factor_over_relaxation_time_1e10_W_per_m_K2_s": {"300 K": 16, "600 K": 37, "900 K": 61}, "doping_at_that_power_factor_per_cm3": {"300 K": 2e+20, "600 K": 5e+20, "900 K": 9e+20}, "seebeck_coefficient_at_that_power_factor_microvolt_per_K": {"300 K": 163, "600 K": 150, "900 K": 151}, "gap_of_these_bands_eV": 1.69}, "structure": {"cell": {"a": 7.289, "c": 18.011}, "sites": [["Hf", "9d", 0.5, 0, 0.5], ["Zr", "3b", 0, 0, 0.5], ["S", "6c", 0, 0, 0.2463], ["S", "18h", 0.1653, 0.8347, 0.0868]], "relaxed_in": "r²SCAN+rVV10", "starting_structure": "a calculated one from the Alexandria database"}, "ground_state": {"method": "r²SCAN+rVV10", "program": "dft", "energy_above_hull_meV_per_atom": 8, "magnetic_order": "none"}, "notes_on_the_results": {"notes": ["The bands are r²SCAN's, corrected by a fit to HSE06's own levels at 34 k-points. Near the edges the fit misses a point that is left out of it by about 4 meV, on average.", "The bands have a gap of 1.69 eV, against a gap of 1.20 eV in r²SCAN with spin–orbit coupling.", "Within 0.3 eV of their top, the valence bands have maxima at Γ (one valley, shared by 2 bands) and at Γ (one valley, 0.20 eV lower).", "The undoped values hang on the gap, and the coefficient above all on the assumption that electrons and holes have the same relaxation time. At 900 K they hold only for a perfect crystal, since a real one's defects can outnumber so few carriers. At 900 K the coefficient can be tens of μV/K off, since the sums count no state over 18 kT from the Fermi level. At 300 and 600 K the gap is too wide for the sums to give them."]}, "run_times": {"this_property": ["r²SCAN single point, 2 runs (12 atoms): 9 s (50 k-points) and 12 s (5×5×5 k-mesh) on 4 vCPUs (AMD EPYC).", "r²SCAN single point with band energies, 2 runs (12 atoms, 50 k-points): 11 s (bands at 11 k-points) and 16 s (bands at 33 k-points) on 4 vCPUs (AMD EPYC).", "r²SCAN+SOC single point with band energies, 6 runs (12 atoms, 50 k-points): from 7 s (bands at 19 k-points) to 75 s (bands at 102 k-points) on 16 vCPUs, summing to 2.6 min.", "Gaussian-process model of a hybrid's correction to the bands, 3 runs: 1 to 2 s each on 4 vCPUs (AMD EPYC), summing to 5 s.", "HSE06+SOC single point with band energies, 2 runs (12 atoms, 16 k-points, light settings): 4.6 min (bands at 12 k-points) and 7.0 min (bands at 18 k-points) on 16 vCPUs (Intel Xeon).", "BoltzTraP2, band interpolation and Boltzmann transport (12 atoms, 11 bands, 226 irreducible k-points): 3 s on 4 vCPUs (AMD EPYC).", "BoltzTraP2, band interpolation and search for valleys (12 atoms, 11 bands, 226 irreducible k-points): 2 s on 4 vCPUs (AMD EPYC).", "Together these used 3.9 vCPU-hours."]}}